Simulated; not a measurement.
{"fragment": "CH3CH2CH2C", "formula": "C4H7", "face": "Ni₂Al₃(10-11)", "about": "Part of a network of reactions for the thermal atomic layer deposition of Ni2Al3 on itself. The slab was cut from the crystal at rev-vdW-DF2's lattice (a = 4.023, c = 4.895 Å), and is 8.5 Å thick, with its lowest 56% of atoms held and Al outermost. In rev-vdW-DF2 it had the lowest surface energy of 27 endings of 9 low-index faces that aren't polar, each in its smallest cell, at chemical potentials midway between those of the film's equilibria with its two neighbouring solids. In rev-vdW-DF2's tests of this slab with Cl, CO and an adatom, a finer k-mesh than the energies' moved an energy of adsorption by up to 0.01 eV (0.9%), a wider cell (where the site was the same) by 0.01 eV (0.9%), and more held layers by 0.04 eV (2.9%), where the percentages are of those energies' mean size.", "method": "Plane-wave PAW DFT. rev-vdW-DF2 made the structures and vibrations, from starts that learned potentials proposed, and r²SCAN+rVV10, optB88-vdW and RPBE are single points on those structures. optB88-vdW is close kin to rev-vdW-DF2, so their agreement shows little, and RPBE has no dispersion, so it binds large fragments too weakly. A star marks what is adsorbed. Each fragment is alone in its cell on a clean face, where a film that grows is crowded and rough. Energies are electronic, with no zero-point energy unless they say so. The slab is Al60Ni30, with its lowest 50 atoms held, in a cell of 1.21 nm² by 27.5 Å, with a dipole correction. Its k-mesh is 2×2 shifted for structures and 3×3 for energies, which are extrapolated from a Gaussian smearing of 0.2 eV. Each energy had a search for lower electronic states. rev-vdW-DF2's also tested for a magnet, and the other methods have spin only where it found one. Free molecules and solids were relaxed in rev-vdW-DF2 too, in cells and meshes of their own, and each method has one cutoff for them and the slab. Atoms count as bonded within 1.22 times the sum of their covalent radii plus 0.1 Å, and hollows of different stacking aren't told apart. Wavenumbers are with the slab held still, so by the reduced mass the stretch of a bond to one of its atoms is too low, by up to about half where that atom is much the lighter.", "search": "The learned potential PET-MAD relaxed 112 starts, which were made by docking it at random sites. It then tried 64 changes to the lowest. Another learned potential relaxed 144 more starts. DFT relaxed 5 of the proposed structures.", "known_errors": ["Against 9 binding energies of H, O and small molecules on Ru, Rh and Ir, derived from measurements, the mean absolute error was 0.33 eV (29% of the mean size) in rev-vdW-DF2, 0.49 (43%) in r²SCAN+rVV10, 0.33 (29%) in optB88-vdW and 0.29 (25%) in RPBE. In rev-vdW-DF2, all of them were too strong. RPBE's error is mostly that of NH₃ and two alkanes, which it binds too weakly or not at all. In rev-vdW-DF2, 7 differences between them of over 0.2 eV (0.61 on average) were 25% off, and 100% had the right sign. So rev-vdW-DF2 missed our pass mark (0.2 eV and 25%, with differences under 50% off and 85% right in sign). Trends between faces are barely tested. No measured case had a halogen, a precursor or a large ligand, or was on Mo or a compound.", "A random 75 early fragments were searched again, about three times as hard and from another seed. In rev-vdW-DF2 that found a state over 0.1 eV lower (3% of a mean formation energy) in 6 of them, by at most 0.8 eV. The larger ones among them had had about 50 to 65 starts on PET-MAD, where later ones have 112."], "first_starts_that_became_something_else_on_PET-MAD": {"CH3CH2CHCH*": 3, "CH3CH2CCH* + H*": 1}, "formation_energy_eV": {"reaction": "4 CH4(g) → CH3CH2CH2C* + 4.5 H2(g)", "rev-vdW-DF2": 2.05, "r²SCAN+rVV10": 2.27, "optB88-vdW": 1.96, "RPBE": 3.1, "range": "1.14 eV, 49% of their mean size (0.31 eV without RPBE)", "signs": "agree"}, "in_rev-vdW-DF2": {"bonded": "C to 4 Al", "bonds_to_the_slab_Å": {"C1–Al(s)": [2.06, 2.07, 2.13, 2.13]}, "own_bonds_Å": {"C1–C2": 1.55, "C2–C5": 1.53, "C5–C8": 1.53}, "bader_charge_e": -2.27, "bader_charges_e": {"C1": -2.24, "C2": 0.05, "C5": 0.04, "C8": 0.03}, "work_function_eV": {"clean": 3.87, "with_it": 3.68}, "largest_move_of_a_slab_atom_Å": 0.1, "wavenumbers_cm-1": "7 52 73 164 189 235 244 416 440 577 727 856 862 968 1034 1074 1079 1223 1256 1276 1311 1362 1421 1436 1448 1453 2858 2877 2880 2911 2937 3001 3010", "poses_and_their_eV_above_it_on_the_structures_mesh": [["C to 4 Al", 0.0], ["C to 4 Al", 0.02]], "structure_Å": "C1 0.00 0.00 0.94; C2 0.04 0.05 2.49; H3 -0.47 0.96 2.86; H4 1.08 0.13 2.85; C5 -0.61 -1.17 3.16; H6 -1.66 -1.24 2.82; H7 -0.09 -2.08 2.81; C8 -0.56 -1.11 4.69; H9 0.48 -1.06 5.05; H10 -1.09 -0.22 5.06; H11 -1.04 -1.99 5.14; Al(s) -1.66 0.97 0.02; Al(s) 1.64 -1.00 0.02; Al(s) 0.93 1.57 -0.04; Al(s) -0.94 -1.57 -0.02"}, "run_times": ["a search for a fragment's poses with the learned potential PET-MAD (101 atoms): 594 s on 16 vCPUs (Intel Xeon).", "relaxations with a learned potential, and not DFT (101 atoms): 29 s on one shared H100.", "rev-vdW-DF2 relaxation of a slab, 6 runs (90 to 101 atoms): 31 to 371 s each on 16 vCPUs (AMD EPYC, Intel Xeon).", "rev-vdW-DF2 single point on a slab, with a search for lower electronic states, 3 runs (90 to 101 atoms): 22 to 587 s each on 16 vCPUs (AMD EPYC, Intel Xeon).", "r²SCAN+rVV10 single point on a slab, with a search for lower electronic states, 2 runs (90 to 101 atoms): 209 to 223 s each on 16 vCPUs (Intel Xeon).", "optB88-vdW single point on a slab, with a search for lower electronic states, 2 runs (90 to 101 atoms): 123 to 148 s each on 16 vCPUs (Intel Xeon).", "RPBE single point on a slab, with a search for lower electronic states, 2 runs (90 to 101 atoms): 51 to 205 s each on 16 vCPUs (AMD EPYC, Intel Xeon).", "rev-vdW-DF2 force constants of an adsorbate by finite differences in the DFT code, 2 runs (101 atoms): 1,011 to 1,040 s each on 16 vCPUs (Intel Xeon)."]}